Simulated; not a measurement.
{"formula": "K2SrP4O12", "space_group": "I-4", "property": "dielectric response", "method": {"name": "r²SCAN perturbation theory, at 0 K", "program": "dft", "known_error": "In our tests against measurements, in r²SCAN, electronic permittivities of main-group and closed-shell compounds were typically 4% too high (65 crystals), and static ones under 20 were 4% off (85, mostly measured at room temperature)."}, "notes": ["The indices and the reflectance, at normal incidence, hold well below the gap and above the vibrations, and the polarisability is by Clausius and Mossotti's relation. A single permittivity is a mean over directions, and the single index and the reflectance follow from the mean electronic permittivity. The principal indices are listed lowest first, and the birefringence is their spread.", "Tensors have x along a and y in the plane of a and b, and a Born tensor is that of the atom at its site's listed position, with a row for each direction of the field. An element's sites are numbered in the structure's order.", "The listed frequencies are harmonic, at Γ and transverse, with each degenerate set given once. Stability away from Γ wasn't calculated.", "The static permittivity is for a cell that keeps its shape, so it leaves out any part from a piezoelectric strain.", "The remaining notes are on the crystal's structure and ground state.", "The gap in r²SCAN is typically 20 to 30% too narrow, by our tests."], "values": {"static_permittivity": 5.89, "electronic_permittivity": 2.35, "ionic_permittivity": 3.55, "refractive_index": 1.53, "principal_refractive_indices": [1.518, 1.538, 1.538], "birefringence": 0.02, "reflectance_below_the_gap": 0.044, "electronic_polarisability_Å3_per_formula_unit": 20.8, "static_permittivity_tensor": [[6.08, 0, 0], [0, 6.08, 0], [0, 0, 5.52]], "electronic_permittivity_tensor": [[2.37, 0, 0], [0, 2.37, 0], [0, 0, 2.3]], "born_charges_e": [{"site": "K", "mean": 1.22, "tensor": [[1.13, -0.06, 0], [0.03, 1.28, 0], [0, 0, 1.24]]}, {"site": "Sr", "mean": 2.56, "tensor": [[2.48, 0.02, 0], [-0.02, 2.48, 0], [0, 0, 2.73]]}, {"site": "P", "mean": 3.31, "tensor": [[3.48, 0.16, 0.18], [0.1, 3.53, 0.06], [0.37, -0.28, 2.9]]}, {"site": "O1", "mean": -1.64, "tensor": [[-2.77, -0.3, 0.42], [-0.25, -1.01, 0.04], [0.35, -0.05, -1.13]]}, {"site": "O2", "mean": -1.43, "tensor": [[-1.78, 0.12, 0.57], [0.18, -1.19, 0.03], [0.44, 0.09, -1.33]]}, {"site": "O3", "mean": -1.48, "tensor": [[-1.2, -0.04, -0.09], [-0.13, -1.51, -0.58], [-0.31, -0.51, -1.74]]}], "infrared_active_frequencies_cm-1": [67, 100, 127, 130, 137, 155, 155, 168, 181, 197, 289, 313, 346, 365, 403, 497, 508, 554, 591, 711, 799, 950, 990, 1076, 1109, 1271, 1272], "permittivity_that_each_adds": [0.57, 0.15, 0.21, 0.35, 0.58, 0.17, 0.07, 0.35, 0.19, 0.01, 0.01, 0.0, 0.02, 0.0, 0.01, 0.01, 0.33, 0.03, 0.01, 0.04, 0.03, 0.23, 0.01, 0.01, 0.03, 0.04, 0.06], "other_optical_frequencies_cm-1": [99, 131, 153, 197, 335, 367, 440, 484, 579, 658, 861, 1158, 1256], "highest_polar_longitudinal_frequency_cm-1": 1329}, "structure": {"cell": {"a": 7.441, "c": 10.166}, "sites": [["K", "4e", 0, 0, 0.1738], ["Sr", "2c", 0, 0.5, 0.25], ["P", "8g", 0.1585, 0.2193, 0.5338], ["O", "8g", 0.0535, 0.8045, 0.565], ["O", "8g", 0.1135, 0.6926, 0.0416], ["O", "8g", 0.1888, 0.752, 0.337]], "relaxed_in": "r²SCAN", "starting_structure": "a measured one from the Crystallography Open Database"}, "ground_state": {"method": "r²SCAN", "program": "dft", "energy_above_hull_meV_per_atom": 0, "magnetic_order": "none"}, "notes_on_the_results": {"notes": ["Of the 3.55 that the ions add to the mean permittivity, 0.58 comes from the vibration at 137 cm⁻¹ (kinetic energy 51% K, 29% O and 12% P), 0.57 from that at 67 cm⁻¹ (86% K) and 0.35 from that at 168 cm⁻¹ (67% O and 23% Sr). The polar vibrations' mean frequency, weighted by what each adds and taken over inverse squares, is 123 cm⁻¹.", "The lowest optical vibration's kinetic energy is 86% K, and the highest one's 53% O and 47% P."]}, "run_times": {"this_property": ["r²SCAN DFPT Γ-point phonons, permittivity and Born charges with their ground state (19 atoms, 45 k-points, further k-points of its own for the field's response): 44 s on 16 vCPUs (AMD EPYC)."]}}